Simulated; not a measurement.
{"formula": "HfCoPd2", "space_group": "P4/mmm", "property": "orbital make-up of the electronic states", "method": {"name": "r²SCAN, with Löwdin's projections of the states", "program": "our DFT code", "known_error": "In our tests on 61 crystals, our DFT code and VASP agreed within 0.05 eV on a centre and 1 point on a share nine times in ten, but another choice of orbitals often changes a share by 10 to 60% of itself, and typically moves a centre by 0.1 eV, or by 0.3 for an early metal's d and 0.7 for a metal's p."}, "notes": ["Our DFT code projects the states on free atoms' orbitals, made orthogonal by Löwdin's method, and our own script averages over energy, so counts and shares are approximate.", "A shell's centre is the mean energy of the middle 80% of its filled states, over all its element's atoms, and its marks are the means around their 10% and 90% points. Its count includes its share of the bonds, so a formally empty shell has one too.", "Energies are from the Fermi level, and states are counted down to −12 eV, or −17 for Hf 5d. A shell may have gaps between its marks, so its centre is a mean and needn't be a level. Weight in a distant band can pull a mark far out, and the centre too.", "Densities of states are of both spins, and are converged to about 5%, except beside narrow peaks and in dips. Those at the Fermi level are averaged over about 0.1 eV, so beside a steep edge they take in its tail.", "The rest of the states lies in shells that aren't named, such as most elements' outer s, or in no orbital, as between the atoms. Most metals' empty p shells aren't projected on, so their neighbours' counts and shares take in part of that weight.", "These states are calculated without spin–orbit coupling, which would split Hf 5d.", "The remaining notes are on the crystal's structure and ground state.", "r²SCAN puts the magnetic metals Cr, Fe and Co too low in energy beside many of their compounds, so one that has been made can seem unstable, most of all where that element is among its competing phases.", "r²SCAN can give a metal moments that are too large, or that the real one lacks, and can choose the wrong order."], "caution": "The crystal's structure or ground state is in some doubt; see the notes after the results.", "structure": {"cell": {"a": 3.882, "c": 3.953}, "sites": [["Hf", "1a", 0, 0, 0], ["Co", "1c", 0.5, 0.5, 0], ["Pd", "2e", 0, 0.5, 0.5]], "relaxed_in": "r²SCAN", "starting_structure": "a calculated one from the Alexandria database"}, "values": {"filled_shells": {"Hf 5d": {"electrons_per_atom": 2.9, "centre_eV": -3.28, "lower_mark_eV": -5.6, "upper_mark_eV": -0.8}, "Co 3d": {"electrons_per_atom": 7.8, "centre_eV": -1.9, "lower_mark_eV": -3.9, "upper_mark_eV": -0.7}, "Pd 4d": {"electrons_per_atom": 9.2, "centre_eV": -3.92, "lower_mark_eV": -5.5, "upper_mark_eV": -2.0}}, "states_at_the_fermi_level_per_eV_per_atom": 0.32, "mean_states_per_eV_per_atom_in_ranges_from_the_fermi_level": {"−1.5 to 0 eV": 0.82, "−0.3 to 0 eV": 0.29, "0 to 0.3 eV": 0.5, "0 to 1.5 eV": 0.61}, "shares_at_the_fermi_level_percent": {"Co 3d": 51, "Pd 4d": 21, "Hf 5d": 13, "the rest": 15}, "states_at_the_fermi_level_per_eV_per_atom_of_its_element": {"Hf 5d": 0.17, "Co 3d": 0.66, "Pd 4d": 0.13}}, "ground_state": {"method": "r²SCAN", "program": "our DFT code", "energy_above_hull_meV_per_atom": 134, "magnetic_order": "antiferromagnetic", "kind_of_order_is_decided_in_this_method": false}, "notes_on_the_results": {"notes": ["Within 1.5 eV of the Fermi level the density of states, per eV and atom and averaged over about 0.1 eV, is highest (1.40) at the lower end of that range. Within 1.5 eV of the Fermi level it is lowest (0.16) at +0.75 eV.", "The remaining notes are on the crystal's structure and ground state.", "The magnetic order is undecided, since the lowest states are too close to rank with confidence."]}, "run_times": {"this_property": ["Our DFT code, r²SCAN single point with density of states (16 atoms, 243 k-points, 1,445-point k-mesh for the density of states, spin-polarised): 77 s on 16 vCPUs (Intel Xeon)."]}}